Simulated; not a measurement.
{"material": "amorphous SiO₂/largely crystalline HfO₂ with an oxide layer of 75% Th and 25% Ge", "family": "dipole layers between amorphous silica and largely crystalline hafnia", "design": {"dopant": "Ge", "codopant": "Th", "share": 75}, "added_cations_1e14_per_cm2": {"Ge": 1.81, "Th": 5.44}, "method": "Learned potentials made this structure. NEP89 quenched the two films, and PET-MAD relaxed them, and then, with every mass set to 25 u, melted the middle of the stack at 5000 K, held it at 3200 K for 4.5 ps, cooled it to 1400 K in 9 ps and then to 100 K, and relaxed it. r²SCAN at 500 eV (PAW, Γ point, dipole correction) then relaxed it for up to 12 steps, towards 0.12 eV/Å. Atoms tagged 0 stayed where the potentials put them, and those tagged 2 moved as one body. The undoped stacks' and crystalline oxides' values were calculated beforehand in the DFT code, with the same PAW files. A threshold shift is the vacuum step of a blank, which is the same stack with a layer of HfO₂, less this stack's.", "check_against_measurements": "This method missed its check: for six elements, differences between mean shifts were 0.32 V off, where 0.25 was allowed and predicting no change gives 0.44. That supports a large change's direction, and not its size. The other quantities are unchecked. No measured shift was compared for Ge. No measured shift was compared for Th.", "limits": "There is no silicon channel, gate metal or fixed charge, and the layer was put at the interface by hand. The potentials have no explicit long-range electrostatics. PET-MAD's energies favour large dipoles more than r²SCAN's do, so it probably exaggerates differences between layers. The slab's free faces can set its gap. The melt's height is fixed by an assumed volume for each oxide, which the added thickness mostly repeats.", "note": "This is one small glass. Its step scatters from glass to glass by 0.6 to 1.2 V, depending on the layer, so only the mean of many is a prediction. A state's shares are as the DFT code divides it among the atoms, and another division would give other shares.", "zero_of_the_shifts": "The blank only adds HfO₂ to HfO₂, which should shift nothing, yet its vacuum step lies 0.26 ± 0.05 V from that of the stack with no layer, for an unknown cause. So the zero of these shifts is unsure by about that much, and those from the blank were mostly more negative than the measured ones.", "threshold_shift_of_all_cells_V": {"mean": -0.305, "standard_error": 0.062, "cells": 126, "mean_from_the_stack_with_no_layer": -0.036}, "r2SCAN": {"vacuum_step_hafnia_less_silica_eV": -1.439, "slab_gap_eV": 4.317, "highest_filled_state_shares": {"O": 0.95, "Si": 0.0, "Hf": 0.04, "Ge": 0.0, "Th": 0.01}, "lowest_empty_state_shares": {"O": 0.39, "Si": 0.0, "Hf": 0.6, "Ge": 0.0, "Th": 0.0}, "threshold_shift_V": 0.149, "largest_force_left_eV_per_angstrom": 0.117, "dopants": {"Ge": {"effective_coordination_number": 4.11, "oxygen_bond_angstrom": 1.777, "share_of_its_oxygens_on_Si": 0.44, "share_of_its_oxygens_on_Hf": 0.22}, "Th": {"effective_coordination_number": 5.89, "oxygen_bond_angstrom": 2.358, "share_of_its_oxygens_on_Si": 0.41, "share_of_its_oxygens_on_Hf": 0.55}}, "Si_O_Si_bridges": 41, "oxygens_on_one_Si": 14, "O_O_bonds": 0}, "structure_from_the_learned_potentials": {"cell_angstrom": [10.5, 10.5, 29.0], "elements": "O O O Si O Si Si Si Si O O O Si O O Si O O Si O Si O O Si O Si O Si O Si O O O O O Si O O Si O Si O O O O O O Si O O O O O O O Si O Si Si Si Si O Si O O O O O Si O O O O Hf O Hf Hf O O O O O O O O O Hf Hf O O O Hf O Hf O O O O Hf O Hf O O O Hf O Hf Hf O O O O Hf Hf Hf O Hf Hf O Hf O O O Hf Hf Hf O O O Hf O Hf O O O O O O O O Hf O O O O Ge Th O Th Th O Th O O O Ge O O O O O O O O Th Th O O", "tags": "101001111001011111000011000010001111110101010010000100011110101101010100221221221222211121211122222122112111212212211112111122121221112121111222111111111111111111111111", "positions_angstrom": [[3.157, 5.24, 9.977], [8.64, 5.703, 7.329], [1.996, 9.762, 9.0], [5.654, 4.928, 6.519], [6.681, 10.021, 8.628], [5.318, 0.294, 8.377], [4.407, 4.758, 10.982], [8.576, 8.02, 15.162], [1.777, 4.864, 9.103], [6.353, 4.644, 7.965], [8.553, 8.902, 7.21], [0.712, 2.056, 12.094], [1.719, 0.686, 8.31], [6.925, 1.565, 10.66], [4.893, 1.487, 12.385], [8.449, 1.03, 10.586], [4.658, 0.798, 9.77], [9.42, 2.26, 10.25], [2.967, 1.622, 5.74], [2.766, 3.223, 5.429], [8.082, 9.222, 8.708], [2.188, 3.916, 7.798], [3.598, 8.185, 10.264], [0.494, 2.539, 10.57], [8.873, 7.211, 5.181], [7.969, 4.474, 8.175], [9.904, 9.843, 5.169], [2.728, 4.519, 6.383], [9.827, 8.561, 11.429], [0.227, 0.651, 5.71], [0.451, 7.987, 6.551], [4.494, 1.259, 5.247], [4.799, 1.606, 16.534], [8.904, 10.353, 9.564], [8.253, 6.344, 11.673], [3.218, 8.725, 8.766], [1.399, 1.63, 9.568], [4.305, 7.597, 12.833], [8.563, 2.838, 5.787], [4.759, 3.247, 10.497], [8.208, 5.837, 5.758], [8.202, 4.588, 9.736], [2.876, 1.287, 7.335], [5.897, 5.489, 10.871], [8.455, 3.114, 7.401], [5.592, 3.574, 5.653], [2.209, 4.157, 15.501], [9.53, 8.482, 5.997], [0.432, 0.506, 7.326], [6.58, 5.996, 5.71], [1.726, 0.815, 5.048], [9.042, 6.518, 15.365], [4.114, 5.325, 6.644], [0.811, 6.047, 8.337], [7.326, 1.817, 5.372], [8.435, 7.842, 11.104], [4.494, 10.143, 14.243], [5.319, 1.795, 10.855], [3.797, 0.581, 13.174], [1.43, 6.865, 7.085], [7.465, 5.028, 11.114], [1.761, 5.754, 5.934], [3.269, 8.391, 11.878], [0.826, 4.076, 10.153], [8.563, 4.352, 5.102], [2.557, 1.344, 13.876], [5.712, 1.647, 7.486], [4.349, 9.559, 7.934], [5.797, 2.002, 5.915], [7.232, 8.772, 11.778], [2.737, 7.598, 7.715], [9.898, 2.016, 5.406], [8.15, 3.075, 22.138], [9.624, 10.074, 23.523], [7.622, 1.725, 16.186], [9.626, 3.074, 23.523], [1.787, 8.324, 22.42], [6.792, 8.422, 20.309], [0.42, 4.822, 23.891], [2.9, 6.574, 22.135], [9.906, 3.702, 15.162], [5.621, 6.576, 21.941], [8.479, 1.325, 23.951], [3.228, 4.824, 23.949], [8.148, 6.577, 22.139], [6.642, 4.002, 14.755], [4.727, 3.277, 19.94], [5.658, 6.553, 19.756], [0.419, 8.325, 23.894], [6.69, 4.697, 20.36], [5.62, 10.074, 21.942], [5.999, 10.357, 19.837], [8.597, 8.931, 16.521], [0.248, 6.472, 19.793], [0.374, 3.073, 21.935], [5.668, 1.324, 23.898], [2.902, 3.074, 22.135], [8.48, 8.326, 23.952], [4.374, 3.073, 23.525], [7.111, 0.431, 14.051], [7.037, 1.325, 22.427], [3.227, 1.325, 23.948], [2.842, 3.108, 18.75], [9.341, 8.984, 14.002], [7.039, 4.825, 22.425], [0.964, 10.087, 18.029], [8.191, 8.214, 18.548], [0.226, 9.78, 19.879], [0.371, 10.073, 21.936], [0.731, 4.522, 17.857], [0.372, 6.575, 21.936], [8.48, 4.827, 23.951], [1.219, 2.588, 14.772], [7.035, 8.326, 22.428], [1.789, 4.822, 22.42], [1.366, 1.267, 20.178], [2.821, 4.708, 17.324], [6.092, 3.189, 16.537], [1.608, 4.952, 20.356], [4.371, 10.074, 23.526], [1.475, 8.194, 20.226], [6.912, 6.72, 18.298], [4.294, 5.104, 19.267], [9.588, 5.098, 16.729], [1.788, 1.325, 22.419], [9.624, 6.575, 23.523], [9.541, 4.602, 19.961], [5.669, 4.824, 23.895], [6.061, 2.981, 18.572], [4.372, 6.573, 23.525], [5.623, 3.073, 21.941], [8.009, 3.379, 19.38], [9.635, 2.285, 18.739], [4.848, 7.463, 15.975], [3.226, 8.324, 23.947], [6.532, 9.747, 18.043], [0.419, 1.325, 23.891], [4.408, 1.099, 19.716], [4.656, 4.668, 16.381], [8.007, 4.165, 17.472], [0.722, 3.251, 19.653], [2.899, 10.074, 22.136], [8.148, 10.075, 22.139], [5.667, 8.324, 23.9], [1.741, 8.158, 12.36], [3.818, 7.824, 17.387], [5.819, 10.059, 15.906], [3.666, 9.537, 17.003], [5.051, 5.999, 14.231], [0.565, 10.014, 12.55], [3.15, 10.081, 12.037], [2.846, 0.877, 17.964], [10.179, 1.098, 14.562], [7.669, 3.867, 12.206], [9.015, 10.163, 18.867], [7.782, 9.617, 13.176], [7.078, 8.221, 14.471], [7.143, 1.411, 20.313], [4.094, 4.858, 12.583], [9.474, 8.061, 20.138], [9.705, 6.747, 18.025], [8.081, 7.836, 9.518], [8.804, 0.503, 12.134], [2.5, 6.682, 17.391], [9.652, 0.709, 16.93], [8.246, 2.575, 13.916], [4.412, 7.962, 19.028], [1.257, 1.804, 16.589]]}, "structure_after_r2SCAN": {"cell_angstrom": [10.5, 10.5, 29.0], "elements": "O O O Si O Si Si Si Si O O O Si O O Si O O Si O Si O O Si O Si O Si O Si O O O O O Si O O Si O Si O O O O O O Si O O O O O O O Si O Si Si Si Si O Si O O O O O Si O O O O Hf O Hf Hf O O O O O O O O O Hf Hf O O O Hf O Hf O O O O Hf O Hf O O O Hf O Hf Hf O O O O Hf Hf Hf O Hf Hf O Hf O O O Hf Hf Hf O O O Hf O Hf O O O O O O O O Hf O O O O Ge Th O Th Th O Th O O O Ge O O O O O O O O Th Th O O", "tags": "101001111001011111000011000010001111110101010010000100011110101101010100221221221222211121211122222122112111212212211112111122121221112121111222111111111111111111111111", "positions_angstrom": [[3.19, 5.258, 9.903], [8.64, 5.703, 7.329], [2.031, 9.767, 8.993], [5.654, 4.928, 6.519], [6.681, 10.021, 8.628], [5.323, 0.29, 8.353], [4.458, 4.784, 10.87], [8.651, 8.022, 14.944], [1.798, 4.894, 9.074], [6.353, 4.644, 7.965], [8.553, 8.902, 7.21], [0.644, 2.425, 12.181], [1.719, 0.686, 8.31], [6.966, 1.549, 10.624], [4.851, 1.573, 12.278], [8.495, 1.04, 10.507], [4.672, 0.818, 9.732], [9.451, 2.29, 10.227], [2.967, 1.622, 5.74], [2.766, 3.223, 5.429], [8.082, 9.222, 8.708], [2.188, 3.916, 7.798], [3.647, 8.11, 10.178], [0.503, 2.629, 10.584], [8.873, 7.211, 5.181], [7.969, 4.474, 8.175], [9.904, 9.843, 5.169], [2.728, 4.519, 6.383], [9.953, 8.504, 11.277], [0.227, 0.651, 5.71], [0.451, 7.987, 6.551], [4.494, 1.259, 5.247], [4.847, 1.582, 16.262], [8.936, 10.378, 9.478], [8.292, 6.351, 11.637], [3.246, 8.723, 8.731], [1.382, 1.59, 9.647], [4.442, 7.561, 12.695], [8.563, 2.838, 5.787], [4.886, 3.304, 10.341], [8.208, 5.837, 5.758], [8.243, 4.61, 9.717], [2.876, 1.287, 7.335], [5.906, 5.596, 10.76], [8.455, 3.114, 7.401], [5.592, 3.574, 5.653], [2.236, 4.151, 15.178], [9.53, 8.482, 5.997], [0.432, 0.506, 7.326], [6.58, 5.996, 5.71], [1.726, 0.815, 5.048], [9.117, 6.52, 15.099], [4.114, 5.325, 6.644], [0.811, 6.047, 8.337], [7.326, 1.817, 5.372], [8.538, 7.815, 11.01], [4.488, 10.108, 14.033], [5.362, 1.844, 10.766], [3.802, 0.546, 12.972], [1.43, 6.865, 7.085], [7.445, 5.089, 11.042], [1.761, 5.754, 5.934], [3.376, 8.34, 11.792], [0.839, 4.128, 10.112], [8.563, 4.352, 5.102], [2.458, 1.183, 13.606], [5.712, 1.647, 7.486], [4.358, 9.566, 7.887], [5.797, 2.002, 5.915], [7.346, 8.805, 11.606], [2.737, 7.598, 7.715], [9.898, 2.016, 5.406], [8.181, 3.136, 21.849], [9.655, 10.134, 23.233], [7.683, 1.773, 15.924], [9.657, 3.135, 23.233], [1.818, 8.384, 22.13], [6.827, 8.467, 20.026], [0.451, 4.883, 23.601], [2.931, 6.634, 21.846], [9.924, 3.703, 14.916], [5.652, 6.636, 21.652], [8.51, 1.386, 23.662], [3.259, 4.885, 23.66], [8.179, 6.638, 21.85], [6.72, 4.05, 14.575], [4.729, 3.315, 19.659], [5.696, 6.591, 19.464], [0.45, 8.385, 23.604], [6.743, 4.768, 20.079], [5.651, 10.135, 21.652], [6.04, 10.417, 19.557], [8.658, 8.943, 16.286], [0.3, 6.526, 19.512], [0.404, 3.134, 21.645], [5.699, 1.384, 23.609], [2.933, 3.135, 21.845], [8.51, 8.387, 23.662], [4.405, 3.134, 23.236], [7.108, 0.44, 13.82], [7.068, 1.386, 22.137], [3.258, 1.386, 23.659], [2.878, 3.146, 18.459], [9.427, 8.98, 13.81], [7.07, 4.886, 22.136], [0.999, 10.15, 17.752], [8.237, 8.251, 18.301], [0.274, 9.836, 19.597], [0.402, 10.134, 21.646], [0.772, 4.538, 17.562], [0.402, 6.635, 21.647], [8.511, 4.887, 23.661], [1.207, 2.639, 14.407], [7.066, 8.386, 22.139], [1.82, 4.883, 22.13], [1.402, 1.322, 19.911], [2.827, 4.713, 17.003], [6.132, 3.166, 16.3], [1.654, 5.006, 20.066], [4.402, 10.134, 23.236], [1.525, 8.254, 19.943], [6.949, 6.769, 18.009], [4.342, 5.138, 18.96], [9.624, 5.119, 16.48], [1.819, 1.385, 22.129], [9.655, 6.635, 23.233], [9.583, 4.664, 19.682], [5.699, 4.884, 23.606], [6.091, 3.029, 18.314], [4.402, 6.633, 23.236], [5.654, 3.134, 21.651], [8.048, 3.435, 19.119], [9.671, 2.331, 18.493], [4.972, 7.509, 15.783], [3.257, 8.385, 23.658], [6.579, 9.789, 17.784], [0.45, 1.386, 23.601], [4.448, 1.147, 19.404], [4.683, 4.644, 16.105], [8.049, 4.207, 17.22], [0.757, 3.297, 19.374], [2.93, 10.135, 21.846], [8.179, 10.136, 21.849], [5.698, 8.385, 23.611], [1.866, 8.128, 12.362], [3.847, 7.835, 17.115], [5.858, 9.985, 15.656], [3.662, 9.539, 16.72], [5.19, 5.914, 14.076], [0.678, 9.957, 12.443], [3.244, 10.033, 11.809], [2.888, 0.928, 17.626], [10.191, 1.061, 14.357], [7.533, 3.892, 12.086], [9.053, 10.202, 18.618], [7.876, 9.647, 13.004], [7.162, 8.24, 14.256], [7.177, 1.47, 20.033], [4.135, 4.792, 12.456], [9.524, 8.099, 19.873], [9.749, 6.777, 17.755], [8.133, 7.799, 9.443], [8.906, 0.485, 12.016], [2.538, 6.689, 17.048], [9.703, 0.767, 16.676], [8.294, 2.573, 13.696], [4.422, 7.974, 18.759], [1.3, 1.84, 16.279]]}, "run_times": ["melt and quench of 2 cells with the learned potential PET-MAD, 64 runs (168 atoms): 3,576 to 6,918 s each on 4 vCPUs (AMD EPYC, Intel Xeon).", "r²SCAN relaxation, 127 runs (168 atoms): 183 to 1,219 s each on 16 vCPUs (AMD EPYC, Intel Xeon).", "HSE06 single point, 4 runs (168 atoms): 518 to 1,259 s each on 16 vCPUs (AMD EPYC, Intel Xeon)."]}